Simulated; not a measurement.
{"subject": "Diffusion of one Au adatom on Cu(111) under 3% of biaxial compression", "series": ["Adatoms on Cu(111) under 3% of biaxial compression, in which the adatom changes", "Au adatoms on Cu(111), under strain, in which the biaxial strain changes"], "substrate": "The cell has Cu₆₄ and one adatom, in 9.77 × 9.77 Å at 60°, and is 21.7 Å high. It was cut from the fcc crystal (a = 3.561 Å in r²SCAN+rVV10), with close-packed rows along x, and its lowest 32 atoms are held. The clean slab was relaxed in each semilocal method, also from one random shake, which found nothing lower by over 0.02 eV. No other reconstruction was tried, whatever the real face does.", "method": {"r²SCAN+rVV10": "Plane-wave PAW in the DFT code, with a cutoff of 450 eV (the middle of a smooth one), 3 × 3 k-points centred on Γ, Gaussian smearing of 0.15 eV extrapolated to zero, and a dipole correction. Sites and saddles were run without spin, unless a test of each found a lower magnetic state. Each site and saddle is converged to 0.03 eV/Å on DFT's own forces, and each saddle's DFT curvature along its path is negative or nearly zero, unless a doubt says otherwise. Forces had an SCF tolerance of 1e-6 eV an atom, which is looser than the default. Each energy had the default, and the program's search for lower electronic states.", "PBEsol": "Converged in the same way at its own lattice constant (+0.1%), with a cutoff of 420 eV. Its points began at r²SCAN+rVV10's, and it had no search of its own for other sites or paths.", "RPBE": "Converged in the same way at its own lattice constant (+3.2%), with a cutoff of 420 eV. Its points began at r²SCAN+rVV10's, and it had no search of its own for other sites or paths.", "search": "The learned potential PET-MAD-S v1.6.0, corrected to this case's 9 r²SCAN+rVV10 points, proposed the structures. From 6 unlike places it found 2 sites and traced 1 path between sites, and 4 exchanges with one surface atom, of which DFT followed the lowest if it came within about 0.6 eV of the hops. Every energy here is DFT's, but which sites a saddle joins, and the stability of each point in other directions, rest on that corrected potential. An exchange that DFT didn't follow can still end far below the adatom's lowest site.", "left_out": "The energies have no zero-point or thermal part, and no spin–orbit coupling. The cell is neutral, and the surface has no defects but those named."}, "known_errors": ["No measurement on a strained, capped, alloyed or partly covered metal was compared. Against 87 measured barriers on flat faces, mostly of metals, r²SCAN+rVV10's median error is 26% (0.08 eV), more often too high than too low, which misses our mark of 20%. Between cases that share an adatom or a substrate and differ by over 0.1 eV, it has the right order in 169 of 186 pairs, with a mean error of 47% of the mean difference. The measurements have errors too, and those of different laboratories sometimes differ severalfold. On the 67 that all three have, the median errors are 25% in r²SCAN+rVV10, 26% in PBEsol and 19% in RPBE.", "Against 26 measured adsorption energies of metal atoms, nearly all on metals, r²SCAN+rVV10's median error is 26% (0.53 eV; always guessing the measured median gives 15%), and it binds too strongly in 21. That misses our mark of 10%.", "A harder search from other starts, begun on another potential, was made for 24 random cases of this sort. It changed none of 31 barriers by over 0.03 eV, and 2 more had a value in only one of the searches. Rearranged structures are only met by chance, and it met one over 0.1 eV below the usual search's lowest in 1 of those cases. In one its lowest site was 1.6 eV (20%) higher.", "In 15 random cases on flat metals, two more layers with a finer k-mesh and more vacuum changed barriers by a mean of 0.01 eV (2% of their mean size) and at most 0.03 eV, and adsorption energies by a mean of 0.04 eV (1% or less of their mean size) and at most 0.14 eV. In 1 case the larger cell gave no barrier. In one more the two cells' lowest sites were unlike structures, 2.8 eV apart.", "In 11 random cases on flat metals, a wider cell changed barriers by a mean of 0.01 eV (3% of their mean size) and at most 0.07 eV, and adsorption energies by a mean of 0.04 eV (1% of their mean size) and at most 0.11 eV. In one more the two cells' lowest sites were unlike structures, 1.1 eV apart."], "meanings": "An adsorption energy is from the clean slab and the free atom, and is negative where the atom binds. A barrier for hopping is the highest saddle on the lowest route that was found from the adatom's lowest site to a copy of it, less that site's energy. A structure counts as rearranged, and not as a site, if an atom of the slab has left its place, or if the adatom lies over 2 Å below where it would touch the slab from above (by covalent radii).", "energies_eV": {"barrier for hopping, in the easiest direction": {"r²SCAN+rVV10": 0.04, "PBEsol": 0.04, "RPBE": 0.043}, "adsorption energy": {"r²SCAN+rVV10": -3.379, "PBEsol": -3.233, "RPBE": -2.333}}, "agreement_between_methods": ["The barrier for hopping spans 0.003 eV among these 3 methods, or 7% of their mean size.", "The adsorption energy spans 1.046 eV among these 3 methods, or 35% of their mean size.", "They agree on the sign of each energy that more than one of them gives."], "rates_per_second": {"about": "At 25, 100, 250 and 400 °C, for crossing one copy of that saddle from the site that its barrier counts from, by transition-state theory with no tunnelling or recrossing. Every method takes r²SCAN+rVV10's prefactors, which treat the adatom alone, on a held slab, as a quantum harmonic oscillator. The prefactors haven't been checked against measurements, and an error of 0.1 eV in a barrier changes a rate 49-fold at 25 °C and 5.6-fold at 400 °C.", "hopping, in the easiest direction": {"prefactor": "1.1e12, 1.1e12, 1.1e12, 1.1e12 (from vibrations of 1.4, 1.5 and 3.7 THz at the site, and 1.9 and 3.7 THz across the saddle)", "note": "The barrier is under 3 kT from 25 °C in r²SCAN+rVV10, PBEsol and RPBE. The motion is then no longer by separate hops, and the rate is only a scale.", "r²SCAN+rVV10": "2.3e11, 3.2e11, 4.5e11, 5.5e11", "PBEsol": "2.3e11, 3.2e11, 4.5e11, 5.5e11", "RPBE": "2.1e11, 2.9e11, 4.2e11, 5.2e11", "fastest_over_slowest": "1.1, 1.1, 1.1, 1.1"}}, "routes_in_r²SCAN+rVV10": {"barrier for hopping, in the easiest direction": "Routes of this height span the whole plane. On the corrected potential one of them has 2 moves, of 1.4 and 1.4 Å, and advances by (-2.4, 0.0) Å."}, "sites_and_saddles_in_r²SCAN+rVV10": {"lowest site": {"place": "an fcc hollow (above no atom of the second layer)", "nearest_neighbours_A": "3 Cu at 2.50", "height_over_the_clean_slab's_outermost_atom_A": 2.02, "most_displaced_atom_of_the_slab": "Cu, by 0.04 Å", "adatom's_Bader_charge_e": -0.28, "adatom's_Hirshfeld_moment_muB": 0.0, "change_in_the_work_function_eV": -0.36, "atoms_around_the_adatom_A": "Au 0.00 0.00 0.00; Cu -1.25 -0.72 -2.04; Cu 0.00 1.44 -2.04; Cu 1.25 -0.72 -2.04; Cu -2.45 1.41 -2.01; Cu 2.45 1.41 -2.01; Cu 0.00 -2.83 -2.01"}, "saddle of the hop": {"energy_over_the_lowest_site_eV": 0.04, "place": "a bridge", "nearest_neighbours_A": "2 Cu at 2.45, 1 Cu at 2.78, 1 Cu at 2.86", "height_over_the_clean_slab's_outermost_atom_A": 2.0, "most_displaced_atom_of_the_slab": "Cu, by 0.11 Å", "adatom's_Bader_charge_e": -0.28, "adatom's_Hirshfeld_moment_muB": 0.0, "change_in_the_work_function_eV": -0.36, "adatom's_rough_share_of_the_motion_along_the_path": 0.97, "atoms_around_the_adatom_A": "Au 0.00 0.00 0.00; Cu 0.69 1.08 -2.09; Cu -0.59 -1.14 -2.09; Cu -1.76 1.01 -1.89; Cu 1.85 -1.07 -1.90; Cu -0.56 3.16 -2.00; Cu -3.02 -1.10 -2.00; Cu 3.12 1.03 -2.01; Cu 0.66 -3.22 -2.01; Cu -0.56 0.32 -4.11; Cu 1.89 3.16 -2.02; Cu -1.79 -3.22 -2.02"}, "other site 1": {"energy_over_the_lowest_site_eV": 0.011, "place": "an hcp hollow (above an atom of the second layer)", "nearest_neighbours_A": "3 Cu at 2.50", "height_over_the_clean_slab's_outermost_atom_A": 2.03, "most_displaced_atom_of_the_slab": "Cu, by 0.04 Å", "adatom's_Bader_charge_e": -0.28, "adatom's_Hirshfeld_moment_muB": 0.0, "change_in_the_work_function_eV": -0.36, "atoms_around_the_adatom_A": "Au 0.00 0.00 0.00; Cu 1.25 0.72 -2.05; Cu 0.00 -1.44 -2.05; Cu -1.25 0.72 -2.05; Cu 2.45 -1.41 -2.02; Cu 0.00 2.83 -2.02; Cu -2.45 -1.41 -2.02; Cu 0.00 0.00 -4.14"}}, "clean_surface": {"work_function_eV": {"r²SCAN+rVV10": 5.09, "PBEsol": 5.06, "RPBE": 4.65}, "top_layer's_d_band_centre_from_the_Fermi_level_eV": {"r²SCAN+rVV10": {"Cu": -2.75}}}, "free_atom": {"moment_muB": {"r²SCAN+rVV10": 1.0, "PBEsol": 1.0, "RPBE": 1.0}}, "run_times": ["r²SCAN+rVV10 relaxation of a bulk metal in the DFT code (1 atoms): 8 s on 8 vCPUs (AMD EPYC).", "r²SCAN+rVV10 relaxation of a clean slab (64 atoms): 264 s on 16 vCPUs (AMD EPYC).", "search for sites and paths on the learned potential PET-MAD-S v1.6.0 (65 atoms): 163 s on 8 vCPUs (AMD EPYC).", "r²SCAN+rVV10 single points that steer the search in the DFT code, 2 runs (65 atoms): 9 to 14 s each on one H100.", "search for sites and paths on the learned potential PET-MAD-S v1.6.0, corrected to the DFT points so far, 2 runs (65 atoms): 129 to 334 s each on 8 vCPUs (AMD EPYC, Intel Xeon).", "r²SCAN+rVV10 points that settle a minimum, and its search for lower states, in the DFT code, 2 runs (65 atoms): 33 to 34 s each on one H100.", "r²SCAN+rVV10 points that settle a saddle, and its search for lower states, in the DFT code (65 atoms): 35 s on one H100.", "r²SCAN+rVV10 single point of a clean slab, with the search for lower states, in the DFT code (64 atoms): 266 s on 16 vCPUs (AMD EPYC).", "r²SCAN+rVV10 states of a free atom in the DFT code (1 atoms): 21 s on 8 vCPUs (AMD EPYC).", "r²SCAN+rVV10 single points for the adatom's vibrations in the DFT code, 2 runs (65 atoms): 18 to 43 s each on one H100.", "PBEsol relaxation of a bulk metal in the DFT code (1 atoms): 7 s on 8 vCPUs (AMD EPYC).", "PBEsol relaxation of a clean slab, 2 runs (64 atoms): 10 to 132 s each on 16 vCPUs (AMD EPYC).", "PBEsol single point of a clean slab, with the search for lower states, in the DFT code (64 atoms): 185 s on 16 vCPUs (AMD EPYC).", "PBEsol states of a free atom in the DFT code (1 atoms): 10 s on 8 vCPUs (AMD EPYC).", "PBEsol points that settle a minimum, and its search for lower states, in the DFT code, 2 runs (65 atoms): 24 to 30 s each on one H100.", "PBEsol points that settle a saddle, and its search for lower states, in the DFT code (65 atoms): 25 s on one H100.", "RPBE relaxation of a bulk metal in the DFT code (1 atoms): 6 s on 8 vCPUs (AMD EPYC).", "RPBE relaxation of a clean slab, 2 runs (64 atoms): 21 to 143 s each on 16 vCPUs (AMD EPYC).", "RPBE single point of a clean slab, with the search for lower states, in the DFT code (64 atoms): 202 s on 16 vCPUs (AMD EPYC).", "RPBE states of a free atom in the DFT code (1 atoms): 9 s on 8 vCPUs (AMD EPYC).", "RPBE points that settle a minimum, and its search for lower states, in the DFT code, 2 runs (65 atoms): 23 to 27 s each on one H100.", "RPBE points that settle a saddle, and its search for lower states, in the DFT code (65 atoms): 46 s on one H100."]}